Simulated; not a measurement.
{"formula": "Te", "space_group": "R-3m", "property": "band gap under pressure", "method": {"name": "r²SCAN+rVV10, from cells of slightly less and more volume with the shape and atoms relaxed, at 0 K", "program": "dft", "known_error": "In our tests of r²SCAN on nine mostly stiff crystals without moments, the gap's dE/d ln V was on average 1.0 eV from the measured one and its dE/dP 7 meV per GPa, though a soft crystal's error per GPa can be many times that."}, "notes": ["Its molecules, chains or layers are only weakly bound to one another, so the modulus, and any slope per GPa, is rough.", "The remaining notes are on the crystal's structure and ground state.", "The ground state's two gaps alone don't show whether spin–orbit coupling has inverted the bands.", "With spin–orbit coupling a gap in r²SCAN+rVV10 is usually too narrow, unless the bands are inverted, so it needn't be nearer the real one than the gap without."], "caution": "Some of these results are doubtful; see the notes after them.", "structure": {"cell": {"a": 4.192, "c": 20.224}, "sites": [["Te", "3a", 0, 0, 0], ["Te", "6c", 0, 0, 0.2428]], "relaxed_in": "r²SCAN+rVV10", "starting_structure": "a calculated one from the Open Quantum Materials Database"}, "values": {"gap_slope_with_pressure_meV_per_GPa": -119, "gap_slope_with_log_volume_eV": 2.79, "least_direct_gap_slope_with_log_volume_eV": 3.58, "hydrostatic_bulk_modulus_GPa": 23.6}, "measured": ["Measured on Te (P3121): bulk modulus 23 GPa (298 K).", "Measured on Te (trigonal, P3121): bulk modulus 22 GPa.", "Measured on Te (P3121): bulk modulus 23 GPa (298 K, isothermal).", "Measured on Te (phase not stated): pressure slope of the gap -160 meV/GPa (electrical measurements, to 2 kbar).", "Measured on Te (P3121): pressure slope of the gap -201 meV/GPa (direct, from exponential fit to pressure dependence, photoconductivity).", "Measured on Te (P3121): pressure slope of the gap -200 meV/GPa (direct, from exponential fit to pressure dependence, laser emission)."], "ground_state": {"method": "r²SCAN+rVV10", "program": "dft", "energy_above_hull_meV_per_atom": 88, "band_gap_eV": 0.33, "band_gap_with_spin_orbit_eV": 0.07, "magnetic_order": "none"}, "notes_on_the_results": {"notes": ["With 1% less and more volume (steps of 0.01 in ln V), and the shape and atoms relaxed, the pressure changes by +0.25 and −0.23 GPa, which is a bulk modulus of 23.6 GPa. Each 1% of volume changes a by 0.20% and c by 0.60%.", "The r²SCAN+rVV10 gap changes by −30 meV when squeezed and by +26 meV when stretched, so dE/d ln V is 2.79 eV and dE/dP is −118.6 meV per GPa.", "The least direct gap changes by −36 meV when squeezed and by +35 meV when stretched, so its dE/d ln V is 3.58 eV and its dE/dP is −152.1 meV per GPa.", "Spin–orbit coupling more than halves the gap in r²SCAN+rVV10, so these values, which leave it out, may be far off.", "The remaining notes are on the crystal's structure and ground state.", "The crystal lies 88 meV per atom above another structure of this formula, a measured one (COD 9008580) in space group P3_221, whose strongest bonds, judged by their lengths, form chains.", "In r²SCAN+rVV10, a gap as narrow as this crystal's is often half the real one, or less."]}, "run_times": {"this_property": ["r²SCAN+rVV10 relaxation in a fixed cell, 5 runs (3 atoms, 392 k-points): from 13 s (1 step) to 19 s (3 steps) on 4 vCPUs (Intel Xeon), summing to 74 s.", "r²SCAN+rVV10 single point with band energies, 3 runs (3 atoms, 256 k-points, bands at 40 k-points): 11 s each on 4 vCPUs (Intel Xeon), summing to 33 s.", "Together these used 7.1 vCPU-minutes."]}}